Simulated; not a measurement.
{"material": "amorphous Ta₀.₇Ho₀.₃O₂.₂ on GaN", "family": "amorphous insulators on GaN and silicon carbide", "design": {"channel": "GaN", "host": "Ta", "guest": "Ho", "share": 0.3, "nitrogen": 0}, "what": "one periodic stack of amorphous Ta₀.₇Ho₀.₃O₂.₂ and GaN(0001), with two interfaces", "formula": "Ga120Ho9Ta21H18N120O75", "method": "Quenched from the melt with the learned potential PET-MAD, and partly relaxed in r²SCAN (our DFT code) with the channel's inner planes held. The barriers use this stack's line-up, HSE06 edges for the channel, and dielectric-dependent PBE0 edges for the vibrating glass. The channel is two mirrored halves, whose backs are capped with hydrogen and face each other across a gap.", "check_against_measurements": {"summary": "Barriers for holes were compared with 18 photoemission values from three groups, mostly of simple oxides on GaN. A change of insulator within one group's values was 0.63 eV off, against 1.03 eV for predicting no change, but among the metal oxides alone it was hardly better than predicting no change. Barriers for electrons failed the same check (1.6 eV off, no better than no change), and oxynitrides, the interface's own dipole and the other properties are unchecked.", "properties": {"barrier for holes": {"bar": "missed, with an error in a change of 0.63 eV, where 0.5 was allowed and predicting no change gives 1.03", "least_change_taken_as_resolved": "0.65 eV"}}, "failed": {"barrier for electrons": "an error in a change of 1.63 eV, against a bar of 0.50 and 1.60 for predicting no change"}}, "known_limit": "Against 12 measured cases on GaN and SiC, ten of this method's conduction edges were within about 0.8 eV, as often high as low. MgO's was about 3 eV too low, and that of an oxide of Al and Ti 1.5 eV too high. So a change in the barrier for electrons between insulators was no better than predicting none. Where our DFT code holds a lanthanide's 4f shell in the core, it uses pslibrary's PAW files with an added f projector. That projector was set by agreement with VASP, so a repeat in VASP isn't wholly independent.", "caveats": ["The learned potential treated Ho as Y. DFT has Ho with its 4f shell in the core, so the edges leave out any 4f levels.", "By our own rule, a cell is partly crystallised if its cations' strongest Bragg peak is over half a perfect crystal's. Glassy ones have 0.15 to 0.4 of it, and some lie between.", "The hybrid's gaps of these glasses can miss those of real films by about 2 eV either way. Silica's is 9.9 eV against a measured 8.9 (Afanas'ev and Stesmans, 2000), and MgO's barriers on GaN are 2.3 eV for holes and 0.1 for electrons, against a measured 1.2 and 2.8 (Supardan and colleagues, 2019)."], "against_photoemission": "This very pair wasn't compared. In the check's Ta₂O₅ on GaN, the insulator's conduction edge over the channel's valence edge is 0.78 eV above one group's measured value, and the barrier for holes is 0.44 eV above one group's measured value. This design may miss by another amount.", "quench_ps": 13.8, "partly_crystallised": false, "strongest_bragg_peak_of_the_cations": 0.251, "barriers_ev": {"electrons": 1.663, "holes": 0.95}, "r2scan_gap_at_one_k_point_ev": 2.135, "largest_force_left_ev_angstrom": 0.514, "structure_from_learned_potential": {"lattice_angstrom": [[9.567, 5.524, 0.0], [-9.567, 5.524, 0.0], [0.0, 0.0, 45.531]], "sites_fractional": [["Ga", 0.0054, 0.5058, 0.6152], ["Ga", 0.1682, 0.8347, 0.619], ["Ga", 0.9968, 0.0001, 0.6145], ["Ga", 0.1659, 0.3356, 0.6146], ["Ga", 0.3323, 0.6651, 0.6162], ["Ga", 0.3326, 0.1666, 0.6165], ["Ga", 0.4939, 0.5002, 0.619], ["Ga", 0.6661, 0.8392, 0.6191], ["Ga", 0.5008, 0.0009, 0.6165], ["Ga", 0.6643, 0.3343, 0.6165], ["Ga", 0.8331, 0.6686, 0.6094], ["Ga", 0.8318, 0.1686, 0.6164], ["N", 0.1679, 0.6699, 0.6017], ["N", 0.3335, 0.0008, 0.6031], ["N", 0.1659, 0.1665, 0.6014], ["N", 0.3327, 0.4994, 0.6013], ["N", 0.4997, 0.833, 0.6026], ["N", 0.4993, 0.3366, 0.6036], ["N", 0.6646, 0.6693, 0.6043], ["N", 0.8306, 0.0019, 0.6024], ["N", 0.6659, 0.1696, 0.6019], ["N", 0.834, 0.5014, 0.6021], ["N", 0.001, 0.8347, 0.602], ["N", 0.9983, 0.3355, 0.6019], ["Ga", 0.1674, 0.6675, 0.5593], ["Ga", 0.3335, 0.9999, 0.5599], ["Ga", 0.1672, 0.167, 0.559], ["Ga", 0.3333, 0.5001, 0.5591], ["Ga", 0.4999, 0.8333, 0.5597], ["Ga", 0.4996, 0.3339, 0.56], ["Ga", 0.664, 0.6671, 0.5595], ["Ga", 0.8323, 0.0001, 0.5594], ["Ga", 0.6664, 0.1666, 0.5593], ["Ga", 0.8335, 0.4985, 0.5585], ["Ga", 0.0025, 0.835, 0.5586], ["Ga", 0.9997, 0.3332, 0.5591], ["N", 0.0, 0.5, 0.5451], ["N", 0.1667, 0.8333, 0.5451], ["N", 0.0, 0.0, 0.5451], ["N", 0.1667, 0.3333, 0.5451], ["N", 0.3333, 0.6667, 0.5451], ["N", 0.3333, 0.1667, 0.5451], ["N", 0.5, 0.5, 0.5451], ["N", 0.6667, 0.8333, 0.5451], ["N", 0.5, 0.0, 0.5451], ["N", 0.6667, 0.3333, 0.5451], ["N", 0.8333, 0.6667, 0.5451], ["N", 0.8333, 0.1667, 0.5451], ["Ga", 0.0, 0.5, 0.5021], ["Ga", 0.1667, 0.8333, 0.5021], ["Ga", 0.0, 0.0, 0.5021], ["Ga", 0.1667, 0.3333, 0.5021], ["Ga", 0.3333, 0.6667, 0.5021], ["Ga", 0.3333, 0.1667, 0.5021], ["Ga", 0.5, 0.5, 0.5021], ["Ga", 0.6667, 0.8333, 0.5021], ["Ga", 0.5, 0.0, 0.5021], ["Ga", 0.6667, 0.3333, 0.5021], ["Ga", 0.8333, 0.6667, 0.5021], ["Ga", 0.8333, 0.1667, 0.5021], ["N", 0.1667, 0.6667, 0.4881], ["N", 0.3333, 1.0, 0.4881], ["N", 0.1667, 0.1667, 0.4881], ["N", 0.3333, 0.5, 0.4881], ["N", 0.5, 0.8333, 0.4881], ["N", 0.5, 0.3333, 0.4881], ["N", 0.6667, 0.6667, 0.4881], ["N", 0.8333, 1.0, 0.4881], ["N", 0.6667, 0.1667, 0.4881], ["N", 0.8333, 0.5, 0.4881], ["N", 0.0, 0.8333, 0.4881], ["N", 1.0, 0.3333, 0.4881], ["Ga", 0.1667, 0.6667, 0.4451], ["Ga", 0.3333, 1.0, 0.4451], ["Ga", 0.1667, 0.1667, 0.4451], ["Ga", 0.3333, 0.5, 0.4451], ["Ga", 0.5, 0.8333, 0.4451], ["Ga", 0.5, 0.3333, 0.4451], ["Ga", 0.6667, 0.6667, 0.4451], ["Ga", 0.8333, 1.0, 0.4451], ["Ga", 0.6667, 0.1667, 0.4451], ["Ga", 0.8333, 0.5, 0.4451], ["Ga", 0.0, 0.8333, 0.4451], ["Ga", 1.0, 0.3333, 0.4451], ["N", 0.0, 0.5, 0.431], ["N", 0.1667, 0.8333, 0.431], ["N", 0.0, 0.0, 0.431], ["N", 0.1667, 0.3333, 0.431], ["N", 0.3333, 0.6667, 0.431], ["N", 0.3333, 0.1667, 0.431], ["N", 0.5, 0.5, 0.431], ["N", 0.6667, 0.8333, 0.431], ["N", 0.5, 0.0, 0.431], ["N", 0.6667, 0.3333, 0.431], ["N", 0.8333, 0.6667, 0.431], ["N", 0.8333, 0.1667, 0.431], ["Ga", 0.0, 0.5, 0.3881], ["Ga", 0.1667, 0.8333, 0.3881], ["Ga", 0.0, 0.0, 0.3881], ["Ga", 0.1667, 0.3333, 0.3881], ["Ga", 0.3333, 0.6667, 0.3881], ["Ga", 0.3333, 0.1667, 0.3881], ["Ga", 0.5, 0.5, 0.3881], ["Ga", 0.6667, 0.8333, 0.3881], ["Ga", 0.5, 0.0, 0.3881], ["Ga", 0.6667, 0.3333, 0.3881], ["Ga", 0.8333, 0.6667, 0.3881], ["Ga", 0.8333, 0.1667, 0.3881], ["N", 0.1667, 0.6667, 0.374], ["N", 0.3333, 1.0, 0.374], ["N", 0.1667, 0.1667, 0.374], ["N", 0.3333, 0.5, 0.374], ["N", 0.5, 0.8333, 0.374], ["N", 0.5, 0.3333, 0.374], ["N", 0.6667, 0.6667, 0.374], ["N", 0.8333, 1.0, 0.374], ["N", 0.6667, 0.1667, 0.374], ["N", 0.8333, 0.5, 0.374], ["N", 0.0, 0.8333, 0.374], ["N", 1.0, 0.3333, 0.374], ["H", 0.3333, 1.0, 0.3516], ["H", 0.1667, 0.1667, 0.3516], ["H", 0.3333, 0.5, 0.3516], ["H", 0.5, 0.8333, 0.3516], ["H", 0.6667, 0.6667, 0.3516], ["H", 0.6667, 0.1667, 0.3516], ["H", 0.8333, 0.5, 0.3516], ["H", 0.0, 0.8333, 0.3516], ["H", 1.0, 0.3333, 0.3516], ["Ga", 0.0043, 0.5069, 0.0017], ["Ga", 0.1647, 0.8351, 0.9998], ["Ga", 0.9971, 0.9973, 0.9993], ["Ga", 0.1641, 0.3324, 0.007], ["Ga", 0.3351, 0.6729, 0.999], ["Ga", 0.3345, 0.1689, 0.9985], ["Ga", 0.501, 0.4973, 0.9997], ["Ga", 0.6647, 0.8337, 0.9989], ["Ga", 0.4996, 0.0028, 0.0014], ["Ga", 0.6713, 0.3336, 0.9969], ["Ga", 0.8303, 0.6657, 0.0007], ["Ga", 0.832, 0.163, 0.001], ["N", 0.1717, 0.6731, 0.0147], ["N", 0.3307, 0.0012, 0.0137], ["N", 0.1633, 0.1645, 0.014], ["N", 0.3332, 0.5019, 0.0126], ["N", 0.5012, 0.8347, 0.0143], ["N", 0.504, 0.3337, 0.0136], ["N", 0.6635, 0.6673, 0.0138], ["N", 0.8313, 0.9959, 0.0142], ["N", 0.6678, 0.1672, 0.0143], ["N", 0.8346, 0.5021, 0.0141], ["N", 0.9983, 0.8329, 0.0144], ["N", 0.9983, 0.3342, 0.0152], ["Ga", 0.1678, 0.6682, 0.0572], ["Ga", 0.3327, 1.0, 0.0567], ["Ga", 0.1663, 0.1644, 0.0575], ["Ga", 0.3353, 0.5022, 0.0572], ["Ga", 0.5009, 0.8338, 0.0569], ["Ga", 0.5014, 0.3332, 0.0562], ["Ga", 0.6667, 0.6674, 0.0567], ["Ga", 0.8328, 0.9988, 0.0569], ["Ga", 0.6667, 0.1674, 0.0569], ["Ga", 0.8325, 0.4998, 0.0567], ["Ga", 0.9998, 0.833, 0.0569], ["Ga", 0.9982, 0.3333, 0.0581], ["N", 0.0, 0.5, 0.0711], ["N", 0.1667, 0.8333, 0.0711], ["N", 0.0, 0.0, 0.0711], ["N", 0.1667, 0.3333, 0.0711], ["N", 0.3333, 0.6667, 0.0711], ["N", 0.3333, 0.1667, 0.0711], ["N", 0.5, 0.5, 0.0711], ["N", 0.6667, 0.8333, 0.0711], ["N", 0.5, 0.0, 0.0711], ["N", 0.6667, 0.3333, 0.0711], ["N", 0.8333, 0.6667, 0.0711], ["N", 0.8333, 0.1667, 0.0711], ["Ga", 0.0, 0.5, 0.1141], ["Ga", 0.1667, 0.8333, 0.1141], ["Ga", 0.0, 0.0, 0.1141], ["Ga", 0.1667, 0.3333, 0.1141], ["Ga", 0.3333, 0.6667, 0.1141], ["Ga", 0.3333, 0.1667, 0.1141], ["Ga", 0.5, 0.5, 0.1141], ["Ga", 0.6667, 0.8333, 0.1141], ["Ga", 0.5, 0.0, 0.1141], ["Ga", 0.6667, 0.3333, 0.1141], ["Ga", 0.8333, 0.6667, 0.1141], ["Ga", 0.8333, 0.1667, 0.1141], ["N", 0.1667, 0.6667, 0.1281], ["N", 0.3333, 1.0, 0.1281], ["N", 0.1667, 0.1667, 0.1281], ["N", 0.3333, 0.5, 0.1281], ["N", 0.5, 0.8333, 0.1281], ["N", 0.5, 0.3333, 0.1281], ["N", 0.6667, 0.6667, 0.1281], ["N", 0.8333, 1.0, 0.1281], ["N", 0.6667, 0.1667, 0.1281], ["N", 0.8333, 0.5, 0.1281], ["N", 0.0, 0.8333, 0.1281], ["N", 1.0, 0.3333, 0.1281], ["Ga", 0.1667, 0.6667, 0.1711], ["Ga", 0.3333, 1.0, 0.1711], ["Ga", 0.1667, 0.1667, 0.1711], ["Ga", 0.3333, 0.5, 0.1711], ["Ga", 0.5, 0.8333, 0.1711], ["Ga", 0.5, 0.3333, 0.1711], ["Ga", 0.6667, 0.6667, 0.1711], ["Ga", 0.8333, 1.0, 0.1711], ["Ga", 0.6667, 0.1667, 0.1711], ["Ga", 0.8333, 0.5, 0.1711], ["Ga", 0.0, 0.8333, 0.1711], ["Ga", 1.0, 0.3333, 0.1711], ["N", 0.0, 0.5, 0.1852], ["N", 0.1667, 0.8333, 0.1852], ["N", 0.0, 0.0, 0.1852], ["N", 0.1667, 0.3333, 0.1852], ["N", 0.3333, 0.6667, 0.1852], ["N", 0.3333, 0.1667, 0.1852], ["N", 0.5, 0.5, 0.1852], ["N", 0.6667, 0.8333, 0.1852], ["N", 0.5, 0.0, 0.1852], ["N", 0.6667, 0.3333, 0.1852], ["N", 0.8333, 0.6667, 0.1852], ["N", 0.8333, 0.1667, 0.1852], ["Ga", 0.0, 0.5, 0.2282], ["Ga", 0.1667, 0.8333, 0.2282], ["Ga", 0.0, 0.0, 0.2282], ["Ga", 0.1667, 0.3333, 0.2282], ["Ga", 0.3333, 0.6667, 0.2282], ["Ga", 0.3333, 0.1667, 0.2282], ["Ga", 0.5, 0.5, 0.2282], ["Ga", 0.6667, 0.8333, 0.2282], ["Ga", 0.5, 0.0, 0.2282], ["Ga", 0.6667, 0.3333, 0.2282], ["Ga", 0.8333, 0.6667, 0.2282], ["Ga", 0.8333, 0.1667, 0.2282], ["N", 0.1667, 0.6667, 0.2422], ["N", 0.3333, 1.0, 0.2422], ["N", 0.1667, 0.1667, 0.2422], ["N", 0.3333, 0.5, 0.2422], ["N", 0.5, 0.8333, 0.2422], ["N", 0.5, 0.3333, 0.2422], ["N", 0.6667, 0.6667, 0.2422], ["N", 0.8333, 1.0, 0.2422], ["N", 0.6667, 0.1667, 0.2422], ["N", 0.8333, 0.5, 0.2422], ["N", 0.0, 0.8333, 0.2422], ["N", 1.0, 0.3333, 0.2422], ["H", 0.3333, 1.0, 0.2646], ["H", 0.1667, 0.1667, 0.2646], ["H", 0.3333, 0.5, 0.2646], ["H", 0.5, 0.8333, 0.2646], ["H", 0.6667, 0.6667, 0.2646], ["H", 0.6667, 0.1667, 0.2646], ["H", 0.8333, 0.5, 0.2646], ["H", 0.0, 0.8333, 0.2646], ["H", 1.0, 0.3333, 0.2646], ["O", 0.2848, 0.3467, 0.9029], ["Ta", 0.6042, 0.954, 0.6859], ["O", 0.6597, 0.8548, 0.8725], ["O", 0.1265, 0.8163, 0.9589], ["O", 0.5061, 0.5524, 0.7201], ["O", 0.1849, 0.2835, 0.7661], ["O", 0.9347, 0.0274, 0.7565], ["Ta", 0.0288, 0.7228, 0.7579], ["O", 0.3658, 0.6554, 0.7709], ["O", 0.0949, 0.471, 0.9052], ["O", 0.1274, 0.1609, 0.712], ["O", 0.7658, 0.0744, 0.7108], ["O", 0.9265, 0.2707, 0.76], ["O", 0.0006, 0.0045, 0.6551], ["Ta", 0.8382, 0.3488, 0.6744], ["O", 0.7288, 0.9802, 0.7965], ["O", 0.5071, 0.6697, 0.9087], ["Ta", 0.6428, 0.6437, 0.931], ["Ta", 0.1403, 0.349, 0.8843], ["O", 0.195, 0.4489, 0.8057], ["O", 0.0418, 0.5143, 0.9628], ["O", 0.982, 0.9694, 0.9591], ["Ho", 0.8535, 0.0185, 0.9272], ["O", 0.493, 0.9922, 0.961], ["O", 0.3559, 0.956, 0.7728], ["Ho", 0.5851, 0.4927, 0.758], ["O", 0.8399, 0.5973, 0.7541], ["O", 0.8164, 0.6803, 0.9597], ["O", 0.0557, 0.5672, 0.7862], ["O", 0.5165, 0.5097, 0.9591], ["O", 0.7065, 0.3352, 0.9584], ["O", 0.2359, 0.5014, 0.7071], ["O", 0.8553, 0.3829, 0.7134], ["O", 0.9073, 0.0018, 0.8455], ["O", 0.6677, 0.4043, 0.797], ["Ho", 0.1838, 0.6776, 0.6848], ["O", 0.6387, 0.6813, 0.7825], ["O", 0.6198, 0.8864, 0.7477], ["O", 0.7921, 0.3361, 0.8969], ["O", 0.476, 0.1548, 0.8996], ["Ho", 0.4392, 0.3041, 0.9249], ["O", 0.4256, 0.3884, 0.7949], ["O", 0.6775, 0.1004, 0.8495], ["O", 0.1845, 0.0974, 0.7961], ["Ta", 0.6362, 0.173, 0.8851], ["Ta", 0.5004, 0.8688, 0.9353], ["O", 0.3145, 0.6378, 0.6553], ["Ta", 0.1368, 0.0966, 0.7515], ["Ta", 0.5475, 0.7771, 0.7813], ["O", 0.321, 0.1355, 0.7422], ["Ta", 0.4895, 0.6691, 0.8641], ["O", 0.4438, 0.1259, 0.817], ["O", 0.6534, 0.1377, 0.7648], ["O", 0.9788, 0.6702, 0.9114], ["O", 0.3094, 0.166, 0.657], ["Ta", 0.7942, 0.0743, 0.7526], ["O", 0.9802, 0.2003, 0.9014], ["O", 0.1186, 0.6595, 0.7321], ["Ho", 0.7982, 0.3712, 0.7623], ["O", 0.8656, 0.1605, 0.9618], ["O", 0.3678, 0.8261, 0.9071], ["O", 0.0801, 0.8174, 0.7955], ["O", 0.0582, 0.9583, 0.9027], ["O", 0.5294, 0.0124, 0.6562], ["O", 0.3547, 0.7084, 0.9587], ["O", 0.288, 0.5693, 0.8579], ["O", 0.0699, 0.894, 0.7415], ["O", 0.4776, 0.5157, 0.6584], ["O", 0.6925, 0.3594, 0.6569], ["O", 0.5545, 0.5599, 0.853], ["Ho", 0.8884, 0.3405, 0.9382], ["O", 0.6496, 0.5102, 0.9084], ["O", 0.6387, 0.3331, 0.8568], ["O", 0.2704, 0.7863, 0.8243], ["O", 0.5343, 0.7911, 0.8266], ["O", 0.1147, 0.2709, 0.8456], ["Ta", 0.52, 0.3144, 0.8245], ["O", 0.496, 0.027, 0.7117], ["Ta", 0.2635, 0.9448, 0.8087], ["Ta", 0.0163, 0.9274, 0.8622], ["O", 0.1581, 0.8136, 0.6578], ["O", 0.5914, 0.3078, 0.7403], ["O", 0.8289, 0.1896, 0.6571], ["O", 0.6571, 0.0435, 0.9122], ["O", 0.3274, 0.1888, 0.9602], ["Ta", 0.1548, 0.5854, 0.823], ["O", 0.6504, 0.8337, 0.9562], ["O", 0.4618, 0.7748, 0.6988], ["O", 0.9064, 0.7437, 0.8561], ["O", 0.998, 0.5013, 0.6573], ["Ta", 0.1495, 0.1591, 0.6717], ["O", 0.1505, 0.3115, 0.655], ["O", 0.6715, 0.8698, 0.659], ["O", 0.1866, 0.9744, 0.8465], ["Ho", 0.1717, 0.6641, 0.9282], ["Ta", 0.7213, 0.9655, 0.838], ["Ta", 0.4143, 0.5837, 0.6898], ["O", 0.3458, 0.282, 0.8422], ["Ta", 0.2343, 0.2899, 0.8105], ["O", 0.0066, 0.5268, 0.8475], ["Ta", 0.4823, 0.1093, 0.745], ["Ho", 0.8292, 0.5333, 0.8735], ["O", 0.8084, 0.8019, 0.9147], ["Ta", 0.9805, 0.8142, 0.9352], ["Ho", 0.1632, 0.4741, 0.7547]]}, "structure_after_r2scan": {"lattice_angstrom": [[9.567, 5.524, 0.0], [-9.567, 5.524, 0.0], [0.0, 0.0, 45.531]], "sites_fractional": [["Ga", 0.0027, 0.5004, 0.6157], ["Ga", 0.1669, 0.8307, 0.6192], ["Ga", 0.9979, 0.9994, 0.6148], ["Ga", 0.1684, 0.3362, 0.6146], ["Ga", 0.3296, 0.6626, 0.6163], ["Ga", 0.3351, 0.1653, 0.6161], ["Ga", 0.4957, 0.5008, 0.6181], ["Ga", 0.6681, 0.84, 0.6204], ["Ga", 0.5023, 0.9992, 0.618], ["Ga", 0.6662, 0.3308, 0.6182], ["Ga", 0.8344, 0.6678, 0.61], ["Ga", 0.8362, 0.1685, 0.6156], ["N", 0.165, 0.6661, 0.6015], ["N", 0.3347, 0.9978, 0.6034], ["N", 0.1677, 0.1662, 0.6014], ["N", 0.3341, 0.4998, 0.6008], ["N", 0.5, 0.8312, 0.6036], ["N", 0.5029, 0.3362, 0.6038], ["N", 0.6669, 0.6707, 0.6042], ["N", 0.8315, 0.9995, 0.6022], ["N", 0.6666, 0.1668, 0.6024], ["N", 0.8321, 0.4987, 0.6026], ["N", 0.0016, 0.8341, 0.602], ["N", 0.0018, 0.3351, 0.6011], ["Ga", 0.1669, 0.6669, 0.5595], ["Ga", 0.3338, 0.9992, 0.5603], ["Ga", 0.1672, 0.167, 0.5591], ["Ga", 0.3332, 0.5001, 0.559], ["Ga", 0.5001, 0.8332, 0.5604], ["Ga", 0.5005, 0.334, 0.5603], ["Ga", 0.6647, 0.6677, 0.5598], ["Ga", 0.8323, 0.9995, 0.5596], ["Ga", 0.6662, 0.1663, 0.5598], ["Ga", 0.8331, 0.4981, 0.559], ["Ga", 0.0025, 0.835, 0.5588], ["Ga", 0.0005, 0.3335, 0.5589], ["N", 0.0, 0.5, 0.5451], ["N", 0.1667, 0.8333, 0.5451], ["N", 0.0, 0.0, 0.5451], ["N", 0.1667, 0.3333, 0.5451], ["N", 0.3333, 0.6667, 0.5451], ["N", 0.3333, 0.1667, 0.5451], ["N", 0.5, 0.5, 0.5451], ["N", 0.6667, 0.8333, 0.5451], ["N", 0.5, 0.0, 0.5451], ["N", 0.6667, 0.3333, 0.5451], ["N", 0.8333, 0.6667, 0.5451], ["N", 0.8333, 0.1667, 0.5451], ["Ga", 0.0, 0.5, 0.5021], ["Ga", 0.1667, 0.8333, 0.5021], ["Ga", 0.0, 0.0, 0.5021], ["Ga", 0.1667, 0.3333, 0.5021], ["Ga", 0.3333, 0.6667, 0.5021], ["Ga", 0.3333, 0.1667, 0.5021], ["Ga", 0.5, 0.5, 0.5021], ["Ga", 0.6667, 0.8333, 0.5021], ["Ga", 0.5, 0.0, 0.5021], ["Ga", 0.6667, 0.3333, 0.5021], ["Ga", 0.8333, 0.6667, 0.5021], ["Ga", 0.8333, 0.1667, 0.5021], ["N", 0.1667, 0.6667, 0.4881], ["N", 0.3333, 1.0, 0.4881], ["N", 0.1667, 0.1667, 0.4881], ["N", 0.3333, 0.5, 0.4881], ["N", 0.5, 0.8333, 0.4881], ["N", 0.5, 0.3333, 0.4881], ["N", 0.6667, 0.6667, 0.4881], ["N", 0.8333, 1.0, 0.4881], ["N", 0.6667, 0.1667, 0.4881], ["N", 0.8333, 0.5, 0.4881], ["N", 0.0, 0.8333, 0.4881], ["N", 1.0, 0.3333, 0.4881], ["Ga", 0.1667, 0.6667, 0.4451], ["Ga", 0.3333, 1.0, 0.4451], ["Ga", 0.1667, 0.1667, 0.4451], ["Ga", 0.3333, 0.5, 0.4451], ["Ga", 0.5, 0.8333, 0.4451], ["Ga", 0.5, 0.3333, 0.4451], ["Ga", 0.6667, 0.6667, 0.4451], ["Ga", 0.8333, 1.0, 0.4451], ["Ga", 0.6667, 0.1667, 0.4451], ["Ga", 0.8333, 0.5, 0.4451], ["Ga", 0.0, 0.8333, 0.4451], ["Ga", 1.0, 0.3333, 0.4451], ["N", 0.0, 0.5, 0.431], ["N", 0.1667, 0.8333, 0.431], ["N", 0.0, 0.0, 0.431], ["N", 0.1667, 0.3333, 0.431], ["N", 0.3333, 0.6667, 0.431], ["N", 0.3333, 0.1667, 0.431], ["N", 0.5, 0.5, 0.431], ["N", 0.6667, 0.8333, 0.431], ["N", 0.5, 0.0, 0.431], ["N", 0.6667, 0.3333, 0.431], ["N", 0.8333, 0.6667, 0.431], ["N", 0.8333, 0.1667, 0.431], ["Ga", 0.0, 0.5, 0.3881], ["Ga", 0.1667, 0.8333, 0.3881], ["Ga", 0.0, 0.0, 0.3881], ["Ga", 0.1667, 0.3333, 0.3881], ["Ga", 0.3333, 0.6667, 0.3881], ["Ga", 0.3333, 0.1667, 0.3881], ["Ga", 0.5, 0.5, 0.3881], ["Ga", 0.6667, 0.8333, 0.3881], ["Ga", 0.5, 0.0, 0.3881], ["Ga", 0.6667, 0.3333, 0.3881], ["Ga", 0.8333, 0.6667, 0.3881], ["Ga", 0.8333, 0.1667, 0.3881], ["N", 0.1667, 0.6667, 0.374], ["N", 0.3333, 1.0, 0.374], ["N", 0.1667, 0.1667, 0.374], ["N", 0.3333, 0.5, 0.374], ["N", 0.5, 0.8333, 0.374], ["N", 0.5, 0.3333, 0.374], ["N", 0.6667, 0.6667, 0.374], ["N", 0.8333, 1.0, 0.374], ["N", 0.6667, 0.1667, 0.374], ["N", 0.8333, 0.5, 0.374], ["N", 0.0, 0.8333, 0.374], ["N", 1.0, 0.3333, 0.374], ["H", 0.3333, 1.0, 0.3516], ["H", 0.1667, 0.1667, 0.3516], ["H", 0.3333, 0.5, 0.3516], ["H", 0.5, 0.8333, 0.3516], ["H", 0.6667, 0.6667, 0.3516], ["H", 0.6667, 0.1667, 0.3516], ["H", 0.8333, 0.5, 0.3516], ["H", 0.0, 0.8333, 0.3516], ["H", 1.0, 0.3333, 0.3516], ["Ga", 0.0045, 0.5049, 0.0015], ["Ga", 0.1652, 0.833, 0.9997], ["Ga", 0.9971, 0.9945, 0.9989], ["Ga", 0.1646, 0.3317, 0.0063], ["Ga", 0.3357, 0.6725, 0.9984], ["Ga", 0.3323, 0.1667, 0.9987], ["Ga", 0.5009, 0.4975, 0.9984], ["Ga", 0.6626, 0.8321, 0.9978], ["Ga", 0.4987, 0.0026, 0.0012], ["Ga", 0.6636, 0.3319, 0.9987], ["Ga", 0.8301, 0.6648, 0.0], ["Ga", 0.8329, 0.163, 0.0006], ["N", 0.1713, 0.6706, 0.0145], ["N", 0.3301, 0.9995, 0.014], ["N", 0.1617, 0.163, 0.014], ["N", 0.3339, 0.5016, 0.0122], ["N", 0.5013, 0.8352, 0.014], ["N", 0.4993, 0.3338, 0.0141], ["N", 0.6634, 0.6672, 0.0132], ["N", 0.8306, 0.995, 0.0134], ["N", 0.6678, 0.1673, 0.0142], ["N", 0.8329, 0.4997, 0.0138], ["N", 0.9982, 0.8306, 0.0143], ["N", 0.9986, 0.3329, 0.015], ["Ga", 0.1679, 0.6681, 0.057], ["Ga", 0.3326, 0.9997, 0.0567], ["Ga", 0.166, 0.1643, 0.0573], ["Ga", 0.3355, 0.5022, 0.0569], ["Ga", 0.5009, 0.834, 0.0567], ["Ga", 0.5004, 0.3335, 0.0566], ["Ga", 0.6665, 0.6674, 0.0564], ["Ga", 0.8326, 0.9985, 0.0564], ["Ga", 0.6667, 0.1671, 0.0568], ["Ga", 0.8326, 0.4999, 0.0566], ["Ga", 0.9998, 0.8326, 0.0568], ["Ga", 0.9985, 0.3332, 0.058], ["N", 0.0, 0.5, 0.0711], ["N", 0.1667, 0.8333, 0.0711], ["N", 0.0, 0.0, 0.0711], ["N", 0.1667, 0.3333, 0.0711], ["N", 0.3333, 0.6667, 0.0711], ["N", 0.3333, 0.1667, 0.0711], ["N", 0.5, 0.5, 0.0711], ["N", 0.6667, 0.8333, 0.0711], ["N", 0.5, 0.0, 0.0711], ["N", 0.6667, 0.3333, 0.0711], ["N", 0.8333, 0.6667, 0.0711], ["N", 0.8333, 0.1667, 0.0711], ["Ga", 0.0, 0.5, 0.1141], ["Ga", 0.1667, 0.8333, 0.1141], ["Ga", 0.0, 0.0, 0.1141], ["Ga", 0.1667, 0.3333, 0.1141], ["Ga", 0.3333, 0.6667, 0.1141], ["Ga", 0.3333, 0.1667, 0.1141], ["Ga", 0.5, 0.5, 0.1141], ["Ga", 0.6667, 0.8333, 0.1141], ["Ga", 0.5, 0.0, 0.1141], ["Ga", 0.6667, 0.3333, 0.1141], ["Ga", 0.8333, 0.6667, 0.1141], ["Ga", 0.8333, 0.1667, 0.1141], ["N", 0.1667, 0.6667, 0.1281], ["N", 0.3333, 1.0, 0.1281], ["N", 0.1667, 0.1667, 0.1281], ["N", 0.3333, 0.5, 0.1281], ["N", 0.5, 0.8333, 0.1281], ["N", 0.5, 0.3333, 0.1281], ["N", 0.6667, 0.6667, 0.1281], ["N", 0.8333, 1.0, 0.1281], ["N", 0.6667, 0.1667, 0.1281], ["N", 0.8333, 0.5, 0.1281], ["N", 0.0, 0.8333, 0.1281], ["N", 1.0, 0.3333, 0.1281], ["Ga", 0.1667, 0.6667, 0.1711], ["Ga", 0.3333, 1.0, 0.1711], ["Ga", 0.1667, 0.1667, 0.1711], ["Ga", 0.3333, 0.5, 0.1711], ["Ga", 0.5, 0.8333, 0.1711], ["Ga", 0.5, 0.3333, 0.1711], ["Ga", 0.6667, 0.6667, 0.1711], ["Ga", 0.8333, 1.0, 0.1711], ["Ga", 0.6667, 0.1667, 0.1711], ["Ga", 0.8333, 0.5, 0.1711], ["Ga", 0.0, 0.8333, 0.1711], ["Ga", 1.0, 0.3333, 0.1711], ["N", 0.0, 0.5, 0.1852], ["N", 0.1667, 0.8333, 0.1852], ["N", 0.0, 0.0, 0.1852], ["N", 0.1667, 0.3333, 0.1852], ["N", 0.3333, 0.6667, 0.1852], ["N", 0.3333, 0.1667, 0.1852], ["N", 0.5, 0.5, 0.1852], ["N", 0.6667, 0.8333, 0.1852], ["N", 0.5, 0.0, 0.1852], ["N", 0.6667, 0.3333, 0.1852], ["N", 0.8333, 0.6667, 0.1852], ["N", 0.8333, 0.1667, 0.1852], ["Ga", 0.0, 0.5, 0.2282], ["Ga", 0.1667, 0.8333, 0.2282], ["Ga", 0.0, 0.0, 0.2282], ["Ga", 0.1667, 0.3333, 0.2282], ["Ga", 0.3333, 0.6667, 0.2282], ["Ga", 0.3333, 0.1667, 0.2282], ["Ga", 0.5, 0.5, 0.2282], ["Ga", 0.6667, 0.8333, 0.2282], ["Ga", 0.5, 0.0, 0.2282], ["Ga", 0.6667, 0.3333, 0.2282], ["Ga", 0.8333, 0.6667, 0.2282], ["Ga", 0.8333, 0.1667, 0.2282], ["N", 0.1667, 0.6667, 0.2422], ["N", 0.3333, 1.0, 0.2422], ["N", 0.1667, 0.1667, 0.2422], ["N", 0.3333, 0.5, 0.2422], ["N", 0.5, 0.8333, 0.2422], ["N", 0.5, 0.3333, 0.2422], ["N", 0.6667, 0.6667, 0.2422], ["N", 0.8333, 1.0, 0.2422], ["N", 0.6667, 0.1667, 0.2422], ["N", 0.8333, 0.5, 0.2422], ["N", 0.0, 0.8333, 0.2422], ["N", 1.0, 0.3333, 0.2422], ["H", 0.3333, 1.0, 0.2646], ["H", 0.1667, 0.1667, 0.2646], ["H", 0.3333, 0.5, 0.2646], ["H", 0.5, 0.8333, 0.2646], ["H", 0.6667, 0.6667, 0.2646], ["H", 0.6667, 0.1667, 0.2646], ["H", 0.8333, 0.5, 0.2646], ["H", 0.0, 0.8333, 0.2646], ["H", 1.0, 0.3333, 0.2646], ["O", 0.3, 0.3218, 0.9033], ["Ta", 0.6036, 0.9474, 0.6885], ["O", 0.6711, 0.8437, 0.867], ["O", 0.1317, 0.8109, 0.9592], ["O", 0.463, 0.5127, 0.7174], ["O", 0.1963, 0.3038, 0.7657], ["O", 0.9509, 0.0587, 0.7523], ["Ta", 0.0579, 0.7445, 0.7598], ["O", 0.39, 0.674, 0.766], ["O", 0.1126, 0.4466, 0.9065], ["O", 0.1521, 0.1711, 0.7112], ["O", 0.7694, 0.1281, 0.7079], ["O", 0.9344, 0.293, 0.7598], ["O", 0.0078, 0.0077, 0.6551], ["Ta", 0.8354, 0.3228, 0.6778], ["O", 0.7343, 0.9835, 0.7899], ["O", 0.5229, 0.6455, 0.902], ["Ta", 0.6501, 0.6337, 0.9286], ["Ta", 0.1465, 0.3171, 0.8869], ["O", 0.2091, 0.4682, 0.8047], ["O", 0.0273, 0.5031, 0.9622], ["O", 0.9795, 0.9629, 0.959], ["Ho", 0.8455, 0.0112, 0.9292], ["O", 0.4895, 0.9988, 0.9608], ["O", 0.3665, 0.9812, 0.7738], ["Ho", 0.5365, 0.4494, 0.7539], ["O", 0.8741, 0.617, 0.7551], ["O", 0.8179, 0.6736, 0.9593], ["O", 0.0919, 0.6026, 0.7875], ["O", 0.5203, 0.5076, 0.9578], ["O", 0.6689, 0.3278, 0.9588], ["O", 0.2139, 0.4977, 0.7061], ["O", 0.9008, 0.4232, 0.7125], ["O", 0.9154, 0.9968, 0.8397], ["O", 0.6526, 0.3959, 0.7929], ["Ho", 0.1488, 0.6503, 0.685], ["O", 0.6464, 0.6686, 0.768], ["O", 0.6498, 0.9044, 0.7374], ["O", 0.8143, 0.3255, 0.8945], ["O", 0.4972, 0.1568, 0.8983], ["Ho", 0.4581, 0.2931, 0.9274], ["O", 0.429, 0.4071, 0.7964], ["O", 0.6805, 0.083, 0.8466], ["O", 0.1924, 0.1139, 0.7959], ["Ta", 0.65, 0.1801, 0.8789], ["Ta", 0.5017, 0.8801, 0.9347], ["O", 0.2922, 0.6262, 0.6549], ["Ta", 0.1515, 0.1147, 0.7517], ["Ta", 0.5768, 0.7824, 0.7716], ["O", 0.3512, 0.1799, 0.7453], ["Ta", 0.5227, 0.6564, 0.8582], ["O", 0.4479, 0.1458, 0.8219], ["O", 0.6593, 0.1494, 0.7636], ["O", 0.979, 0.6512, 0.9133], ["O", 0.3173, 0.1616, 0.6564], ["Ta", 0.8079, 0.1025, 0.7499], ["O", 0.9934, 0.1491, 0.8979], ["O", 0.1481, 0.6864, 0.7331], ["Ho", 0.8045, 0.3932, 0.758], ["O", 0.856, 0.1675, 0.9607], ["O", 0.3606, 0.8188, 0.9081], ["O", 0.0979, 0.838, 0.7979], ["O", 0.0741, 0.9391, 0.9038], ["O", 0.5319, 0.0042, 0.6579], ["O", 0.3543, 0.705, 0.9585], ["O", 0.3347, 0.5994, 0.8528], ["O", 0.0948, 0.9198, 0.7437], ["O", 0.4786, 0.5238, 0.6567], ["O", 0.6911, 0.3317, 0.6587], ["O", 0.5879, 0.5372, 0.8476], ["Ho", 0.8514, 0.3412, 0.9405], ["O", 0.6697, 0.5025, 0.9082], ["O", 0.6665, 0.3367, 0.8543], ["O", 0.3005, 0.8137, 0.8256], ["O", 0.5724, 0.7716, 0.8185], ["O", 0.1193, 0.2872, 0.8458], ["Ta", 0.5312, 0.3446, 0.8255], ["O", 0.4829, 0.0136, 0.7128], ["Ta", 0.2816, 0.9666, 0.8109], ["Ta", 0.0168, 0.9283, 0.8633], ["O", 0.1428, 0.7984, 0.6575], ["O", 0.6113, 0.3171, 0.7335], ["O", 0.858, 0.1918, 0.6552], ["O", 0.6562, 0.0305, 0.9106], ["O", 0.3253, 0.1808, 0.9604], ["Ta", 0.1853, 0.611, 0.8239], ["O", 0.6446, 0.8327, 0.9551], ["O", 0.4613, 0.7614, 0.6977], ["O", 0.9163, 0.7441, 0.8567], ["O", 0.9823, 0.4795, 0.6566], ["Ta", 0.161, 0.161, 0.671], ["O", 0.1724, 0.3203, 0.655], ["O", 0.6819, 0.8783, 0.6606], ["O", 0.186, 0.9857, 0.8476], ["Ho", 0.1722, 0.6433, 0.9276], ["Ta", 0.731, 0.956, 0.8319], ["Ta", 0.3909, 0.5699, 0.6875], ["O", 0.3474, 0.2943, 0.842], ["Ta", 0.2363, 0.3025, 0.8106], ["O", 0.0389, 0.5516, 0.8494], ["Ta", 0.4909, 0.1195, 0.7438], ["Ho", 0.853, 0.5354, 0.8724], ["O", 0.8142, 0.8017, 0.9145], ["Ta", 0.9886, 0.8085, 0.935], ["Ho", 0.1743, 0.4941, 0.7546]]}, "definitions": "The barrier for holes is the channel's valence edge less the insulator's, and that for electrons is the insulator's conduction edge less the channel's. By our own rule, the glass's valence edge passes over one filled level for every 20 anions, which in oxides usually puts it 0.2 to 0.7 eV under the highest, and with nitrogen can put it further. Its conduction edge passes over up to as many empty levels that are spread over fewer than ten atoms.", "run_times": ["r²SCAN and HSE06 on the channel's crystal in our DFT code (4 atoms): 11 s on 16 vCPUs (Intel Xeon).", "melt, quench and vibrations of the glass with PET-MAD, 6 runs (96 atoms): 1,197 to 1,975 s each on 4 vCPUs (AMD EPYC).", "r²SCAN relaxation of the glass in our DFT code, 6 runs (96 atoms): 202 to 640 s each on 16 vCPUs (AMD EPYC, Intel Xeon).", "levels of the glass in our DFT code, once with HSE06 and twice with dielectric-dependent PBE0, 6 runs (96 atoms): 179 to 404 s each on 16 vCPUs (AMD EPYC, Intel Xeon).", "melt and quench of the insulator on the channel with PET-MAD, 10 runs (273 atoms): 1,028 to 1,624 s each on 16 vCPUs (AMD EPYC).", "r²SCAN relaxation of the stack in our DFT code, 10 runs (363 atoms): 304 to 874 s each on 16 vCPUs (AMD EPYC, Intel Xeon)."]}